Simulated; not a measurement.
{"formula": "Sr2Pt7AlP3", "space_group": "I-4m2", "property": "Bader charges", "method": {"name": "r²SCAN, with Bader's analysis of the density", "program": "our DFT code", "known_error": "In our tests on over 100 crystals, our DFT code's and VASP's mean charges of an element differed by 0.01 e in the median, and by about 0.3 e at most, in perchlorates, where our DFT code's match a calculation with all the electrons."}, "notes": ["Sites are numbered by element in the order of the structure's list, and are given only where an element's atoms differ by 0.05 e or more.", "A Bader charge is not an oxidation state: in a salt it's usually smaller, and in an alloy it also counts how the atoms share the space.", "Our own script averages the atoms' charges, and gives any maximum of the density on a bond between two like atoms of a non-metal or metalloid to those atoms.", "Electrons between the atoms, as in an electride, count as an atom's unless the density has a maximum there.", "The values leave out spin–orbit coupling."], "values": {"mean_charges_e": {"Sr": 1.41, "Pt": -0.62, "Al": 2.08, "P": -0.18}, "charges_of_unlike_sites_e": {"Pt1": -0.63, "Pt2": -0.7, "Pt3": -0.61, "Pt4": -0.56, "P1": -0.28, "P2": -0.13}, "mean_basin_volumes_Å3": {"Sr": 15.8, "Pt": 20.3, "Al": 5.9, "P": 15.3}}, "structure": {"cell": {"a": 4.082, "c": 27.087}, "sites": [["Sr", "4e", 0, 0, 0.3351], ["Pt", "2a", 0, 0, 0], ["Pt", "4e", 0, 0, 0.2062], ["Pt", "4f", 0, 0.5, 0.0687], ["Pt", "4f", 0, 0.5, 0.5707], ["Al", "2b", 0, 0, 0.5], ["P", "2c", 0, 0.5, 0.25], ["P", "4e", 0, 0, 0.1192]], "relaxed_in": "r²SCAN", "starting_structure": "a calculated one, made by putting other elements into a structure from the Materials Project or the Crystallography Open Database and relaxing it with the learned potential PET-OMat"}, "ground_state": {"method": "r²SCAN", "program": "our DFT code", "energy_above_hull_meV_per_atom": 7, "magnetic_order": "none"}, "run_times": {"this_property": ["Our DFT code, r²SCAN single point with Bader charges (13 atoms, 400 k-points): 44 s on 4 vCPUs (AMD EPYC)."]}}